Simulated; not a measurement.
{"formula": "RbKNpO4", "space_group": "I4mm", "property": "band gap", "method": {"name": "HSE06, without phonons or spin–orbit coupling", "program": "dft", "known_error": "We have no test on such magnets, and in our tests on four magnetic dioxides of actinides HSE06 missed the measured gap by 0.3 eV on average."}, "notes": ["Whether the gap is direct is judged in the zone of the magnetic cell, which is twice as large as the crystal's primitive cell and folds its bands.", "Spin–orbit coupling, which is left out, splits a partly filled f shell, and may change this gap markedly.", "The remaining notes are on the crystal's structure and ground state.", "A partly filled 5f shell has several states in r²SCAN, and a calculation can end in one that is up to 0.1 eV per atom above the lowest, with another gap and another ranking of the magnetic orders.", "The ground state's moments on neptunium are the spins alone, without the orbital moments that spin–orbit coupling brings. The real moments on neptunium, and their order, may be quite different, or they may vanish.", "r²SCAN puts the filled 5f levels of neptunium too high and the empty ones too low, so the real gap may be much wider than r²SCAN's, as it was by 1.5 to 2 eV in our tests of three dioxides.", "r²SCAN can choose the wrong magnetic order, or give one to a crystal that really has none."], "values": {"band_gap_eV": 3.53, "gap_type": "direct", "least_direct_gap_eV": 3.53, "band_gap_with_spin_orbit_eV": null}, "structure": {"cell": {"a": 4.32, "c": 13.553}, "sites": [["Rb", "2a", 0, 0, 0], ["K", "2a", 0, 0, 0.3008], ["Np", "2a", 0, 0, 0.6541], ["O", "2a", 0, 0, 0.5132], ["O", "2a", 0, 0, 0.7943], ["O", "4b", 0, 0.5, 0.1557]], "relaxed_in": "r²SCAN", "starting_structure": "a calculated one from the Alexandria database"}, "ground_state": {"method": "r²SCAN", "program": "dft", "energy_above_hull_meV_per_atom": 4, "band_gap_eV": 1.66, "band_gap_with_spin_orbit_eV": 1.13, "magnetic_order": "antiferromagnetic"}, "notes_on_the_results": {"notes": ["HSE06 with spin–orbit coupling isn't set up here for magnets. The change that the coupling makes in r²SCAN would leave a gap of 3.00 eV, but what it does to this partly filled shell there needn't hold in HSE06."]}, "run_times": {"this_property": ["HSE06 single point with band energies, 2 runs (14 atoms, 36 k-points, bands at 3 k-points, spin-polarised): 2.4 to 2.7 min each on 16 vCPUs (Intel Xeon).", "PBEsol+U single point, 2 runs (14 atoms, 3×3×3 k-mesh, spin-polarised): 12 to 24 s each on 4 vCPUs.", "PBEsol+U search for the lowest filling of the orbitals (14 atoms, 3×3×3 k-mesh, spin-polarised, light settings): 22 s on 4 vCPUs (Intel Xeon).", "Together these used 85 vCPU-minutes."]}}